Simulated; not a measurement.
{"formula": "Ge4Se9", "space_group": "Pca2_1", "property": "infrared spectrum", "method": {"name": "r²SCAN+rVV10, from the harmonic vibrations at Γ and the Born charges, with the response to a field in r²SCAN", "program": "dft", "known_error": "In our tests of r²SCAN on 200 measured infrared and Raman lines of 41 crystals, half of the frequencies were within 1.6% and nine in ten within 7%, soft ones worst, but no intensity was compared with a measurement."}, "notes": ["By symmetry, the optical modes are 39A2, seen in Raman spectra alone; and 38A1 + 38B1 + 38B2, seen in both Raman and infrared spectra.", "Only a few kinds of bond are examined in naming a mode's motion, so it may also stretch others.", "The lines are at their harmonic, transverse frequencies. Stability away from Γ wasn't calculated. Intensities are areas, averaged over directions and for a mole of the formula as it's written. A relative one has the largest as 100, and is null where symmetry forbids the line. Brackets give the direction of the field that is absorbed. Only the main shares of the kinetic energy are given.", "The remaining notes are on the crystal's structure and ground state.", "The gap in r²SCAN+rVV10 is typically 20 to 30% too narrow, by our tests."], "caution": "Some of these results are doubtful; see the notes after them.", "structure": {"cell": {"a": 17.842, "b": 7.03, "c": 12.094}, "sites": [["Ge", "4a", 0.0418, 0.1752, 0], ["Ge", "4a", 0.145, 0.6793, 0.498], ["Ge", "4a", 0.1691, 0.8101, 0.9217], ["Ge", "4a", 0.2261, 0.308, 0.934], ["Se", "4a", 0.0082, 0.329, 0.8312], ["Se", "4a", 0.0436, 0.8386, 0.9793], ["Se", "4a", 0.0525, 0.7569, 0.6317], ["Se", "4a", 0.1093, 0.8286, 0.3295], ["Se", "4a", 0.149, 0.2954, 0.0922], ["Se", "4a", 0.1466, 0.341, 0.4809], ["Se", "4a", 0.1774, 0.5366, 0.8083], ["Se", "4a", 0.2157, 0.0538, 0.8058], ["Se", "4a", 0.2432, 0.7878, 0.0811]], "relaxed_in": "r²SCAN+rVV10", "starting_structure": "a measured one from the Crystallography Open Database"}, "values": {"infrared_active_lines": 114, "strongest_line_cm-1": 247, "its_intensity_km_per_mol": 472, "total_intensity_km_per_mol": 1718, "highest_polar_longitudinal_frequency_cm-1": 329, "lines": [{"frequency_cm-1": 16, "symmetry": "B2 (∥ b)", "relative_intensity": 0, "raman_active": true, "kinetic_energy": "Se 79%, Ge 21%"}, {"frequency_cm-1": 19, "symmetry": "A1 (∥ c)", "relative_intensity": 0, "raman_active": true, "kinetic_energy": "Se 72%, Ge 28%"}, {"frequency_cm-1": 20, "symmetry": "A2", "relative_intensity": null, "raman_active": true, "kinetic_energy": "Se 75%, Ge 25%"}, {"frequency_cm-1": 22, "symmetry": "B1 (∥ a)", "relative_intensity": 0, "raman_active": true, "kinetic_energy": "Se 92%"}, {"frequency_cm-1": 24, "symmetry": "A1 (∥ c)", "relative_intensity": 0, "raman_active": true, "kinetic_energy": "Se 90%"}, {"frequency_cm-1": 25, "symmetry": "B2 (∥ b)", "relative_intensity": 0, "raman_active": true, "kinetic_energy": "Se 84%, Ge 16%"}, {"frequency_cm-1": 28, "symmetry": "A2", "relative_intensity": null, "raman_active": true, "kinetic_energy": "Se 84%, Ge 16%"}, {"frequency_cm-1": 30, "symmetry": "A1 (∥ c)", "relative_intensity": 0, "raman_active": true, "kinetic_energy": "Se 80%, Ge 20%"}, {"frequency_cm-1": 30, "symmetry": "B2 (∥ b)", "relative_intensity": 0, "raman_active": true, "kinetic_energy": "Se 82%, Ge 18%"}, {"frequency_cm-1": 32, "symmetry": "B1 (∥ a)", "relative_intensity": 0, "raman_active": true, "kinetic_energy": "Se 77%, Ge 23%"}, {"frequency_cm-1": 33, "symmetry": "A2", "relative_intensity": null, "raman_active": true, "kinetic_energy": "Se 84%, Ge 16%"}, {"frequency_cm-1": 35, "symmetry": "A2", "relative_intensity": null, "raman_active": true, "kinetic_energy": "Se 84%, Ge 16%"}, {"frequency_cm-1": 36, "symmetry": "B1 (∥ a)", "relative_intensity": 0, "raman_active": true, "kinetic_energy": "Se 73%, Ge 27%"}, {"frequency_cm-1": 38, "symmetry": "A1 (∥ c)", "relative_intensity": 0, "raman_active": true, "kinetic_energy": "Se 85%, Ge 15%"}, {"frequency_cm-1": 39, "symmetry": "B1 (∥ a)", "relative_intensity": 0, "raman_active": true, "kinetic_energy": "Se 81%, Ge 19%"}, {"frequency_cm-1": 46, "symmetry": "B2 (∥ b)", "relative_intensity": 0, "raman_active": true, "kinetic_energy": "Se 95%"}, {"frequency_cm-1": 47, "symmetry": "A2", "relative_intensity": null, "raman_active": true, "kinetic_energy": "Se 90%"}, {"frequency_cm-1": 48, "symmetry": "B1 (∥ a)", "relative_intensity": 0, "raman_active": true, "kinetic_energy": "Se 94%"}, {"frequency_cm-1": 48, "symmetry": "A1 (∥ c)", "relative_intensity": 0, "raman_active": true, "kinetic_energy": "Se 87%"}, {"frequency_cm-1": 49, "symmetry": "A2", "relative_intensity": null, "raman_active": true, "kinetic_energy": "Se 90%"}, {"frequency_cm-1": 52, "symmetry": "B2 (∥ b)", "relative_intensity": 0, "raman_active": true, "kinetic_energy": "Se 92%"}, {"frequency_cm-1": 54, "symmetry": "B1 (∥ a)", "relative_intensity": 0, "raman_active": true, "kinetic_energy": "Se 84%, Ge 16%"}, {"frequency_cm-1": 55, "symmetry": "A1 (∥ c)", "relative_intensity": 0, "raman_active": true, "kinetic_energy": "Se 89%"}, {"frequency_cm-1": 56, "symmetry": "B1 (∥ a)", "relative_intensity": 0, "raman_active": true, "kinetic_energy": "Se 95%"}, {"frequency_cm-1": 58, "symmetry": "B2 (∥ b)", "relative_intensity": 0, "raman_active": true, "kinetic_energy": "Se 87%"}, {"frequency_cm-1": 59, "symmetry": "A1 (∥ c)", "relative_intensity": 0, "raman_active": true, "kinetic_energy": "Se 90%"}, {"frequency_cm-1": 60, "symmetry": "A2", "relative_intensity": null, "raman_active": true, "kinetic_energy": "Se 84%, Ge 16%"}, {"frequency_cm-1": 61, "symmetry": "A2", "relative_intensity": null, "raman_active": true, "kinetic_energy": "Se 80%, Ge 20%"}, {"frequency_cm-1": 61, "symmetry": "B2 (∥ b)", "relative_intensity": 0, "raman_active": true, "kinetic_energy": "Se 77%, Ge 23%"}, {"frequency_cm-1": 62, "symmetry": "A1 (∥ c)", "relative_intensity": 0, "raman_active": true, "kinetic_energy": "Se 73%, Ge 27%"}, {"frequency_cm-1": 66, "symmetry": "A2", "relative_intensity": null, "raman_active": true, "kinetic_energy": "Se 83%, Ge 17%"}, {"frequency_cm-1": 66, "symmetry": "B1 (∥ a)", "relative_intensity": 0, "raman_active": true, "kinetic_energy": "Se 76%, Ge 24%"}, {"frequency_cm-1": 66, "symmetry": "B2 (∥ b)", "relative_intensity": 0, "raman_active": true, "kinetic_energy": "Se 75%, Ge 25%"}, {"frequency_cm-1": 68, "symmetry": "A2", "relative_intensity": null, "raman_active": true, "kinetic_energy": "Se 73%, Ge 27%"}, {"frequency_cm-1": 70, "symmetry": "B2 (∥ b)", "relative_intensity": 0, "raman_active": true, "kinetic_energy": "Se 74%, Ge 26%"}, {"frequency_cm-1": 70, "symmetry": "B1 (∥ a)", "relative_intensity": 0, "raman_active": true, "kinetic_energy": "Se 75%, Ge 25%"}, {"frequency_cm-1": 72, "symmetry": "A2", "relative_intensity": null, "raman_active": true, "kinetic_energy": "Se 78%, Ge 22%"}, {"frequency_cm-1": 72, "symmetry": "A1 (∥ c)", "relative_intensity": 0, "raman_active": true, "kinetic_energy": "Se 77%, Ge 23%"}, {"frequency_cm-1": 72, "symmetry": "B2 (∥ b)", "relative_intensity": 2, "raman_active": true, "kinetic_energy": "Se 75%, Ge 25%"}, {"frequency_cm-1": 73, "symmetry": "A2", "relative_intensity": null, "raman_active": true, "kinetic_energy": "Se 74%, Ge 26%"}, {"frequency_cm-1": 75, "symmetry": "A1 (∥ c)", "relative_intensity": 0, "raman_active": true, "kinetic_energy": "Se 84%, Ge 16%"}, {"frequency_cm-1": 75, "symmetry": "B1 (∥ a)", "relative_intensity": 0, "raman_active": true, "kinetic_energy": "Se 78%, Ge 22%"}, {"frequency_cm-1": 76, "symmetry": "B2 (∥ b)", "relative_intensity": 1, "raman_active": true, "kinetic_energy": "Se 86%"}, {"frequency_cm-1": 79, "symmetry": "B1 (∥ a)", "relative_intensity": 1, "raman_active": true, "kinetic_energy": "Se 77%, Ge 23%"}, {"frequency_cm-1": 80, "symmetry": "A1 (∥ c)", "relative_intensity": 0, "raman_active": true, "kinetic_energy": "Se 83%, Ge 17%"}, {"frequency_cm-1": 80, "symmetry": "B2 (∥ b)", "relative_intensity": 0, "raman_active": true, "kinetic_energy": "Se 93%"}, {"frequency_cm-1": 81, "symmetry": "A2", "relative_intensity": null, "raman_active": true, "kinetic_energy": "Se 76%, Ge 24%"}, {"frequency_cm-1": 82, "symmetry": "B1 (∥ a)", "relative_intensity": 0, "raman_active": true, "kinetic_energy": "Se 84%, Ge 16%"}, {"frequency_cm-1": 82, "symmetry": "A2", "relative_intensity": null, "raman_active": true, "kinetic_energy": "Se 82%, Ge 18%"}, {"frequency_cm-1": 85, "symmetry": "A1 (∥ c)", "relative_intensity": 0, "raman_active": true, "kinetic_energy": "Se 74%, Ge 26%"}, {"frequency_cm-1": 87, "symmetry": "B2 (∥ b)", "relative_intensity": 0, "raman_active": true, "kinetic_energy": "Se 66%, Ge 34%"}, {"frequency_cm-1": 87, "symmetry": "B1 (∥ a)", "relative_intensity": 2, "raman_active": true, "kinetic_energy": "Se 72%, Ge 28%"}, {"frequency_cm-1": 88, "symmetry": "A1 (∥ c)", "relative_intensity": 0, "raman_active": true, "kinetic_energy": "Se 83%, Ge 17%"}, {"frequency_cm-1": 90, "symmetry": "A1 (∥ c)", "relative_intensity": 0, "raman_active": true, "kinetic_energy": "Se 71%, Ge 29%"}, {"frequency_cm-1": 91, "symmetry": "B2 (∥ b)", "relative_intensity": 2, "raman_active": true, "kinetic_energy": "Se 71%, Ge 29%"}, {"frequency_cm-1": 91, "symmetry": "A2", "relative_intensity": null, "raman_active": true, "kinetic_energy": "Se 72%, Ge 28%"}, {"frequency_cm-1": 92, "symmetry": "B1 (∥ a)", "relative_intensity": 4, "raman_active": true, "kinetic_energy": "Se 73%, Ge 27%"}, {"frequency_cm-1": 94, "symmetry": "B1 (∥ a)", "relative_intensity": 0, "raman_active": true, "kinetic_energy": "Se 77%, Ge 23%"}, {"frequency_cm-1": 95, "symmetry": "A1 (∥ c)", "relative_intensity": 0, "raman_active": true, "kinetic_energy": "Se 72%, Ge 28%"}, {"frequency_cm-1": 101, "symmetry": "A2", "relative_intensity": null, "raman_active": true, "kinetic_energy": "Se 61%, Ge 39%"}, {"frequency_cm-1": 102, "symmetry": "B2 (∥ b)", "relative_intensity": 0, "raman_active": true, "kinetic_energy": "Se 64%, Ge 36%"}, {"frequency_cm-1": 105, "symmetry": "A1 (∥ c)", "relative_intensity": 0, "raman_active": true, "kinetic_energy": "Se 80%, Ge 20%"}, {"frequency_cm-1": 105, "symmetry": "B1 (∥ a)", "relative_intensity": 0, "raman_active": true, "kinetic_energy": "Se 79%, Ge 21%"}, {"frequency_cm-1": 107, "symmetry": "B2 (∥ b)", "relative_intensity": 0, "raman_active": true, "kinetic_energy": "Se 78%, Ge 22%"}, {"frequency_cm-1": 108, "symmetry": "A1 (∥ c)", "relative_intensity": 0, "raman_active": true, "kinetic_energy": "Se 72%, Ge 28%"}, {"frequency_cm-1": 109, "symmetry": "B1 (∥ a)", "relative_intensity": 3, "raman_active": true, "kinetic_energy": "Se 71%, Ge 29%"}, {"frequency_cm-1": 109, "symmetry": "A2", "relative_intensity": null, "raman_active": true, "kinetic_energy": "Se 75%, Ge 25%"}, {"frequency_cm-1": 112, "symmetry": "A2", "relative_intensity": null, "raman_active": true, "kinetic_energy": "Se 72%, Ge 28%"}, {"frequency_cm-1": 113, "symmetry": "B2 (∥ b)", "relative_intensity": 0, "raman_active": true, "kinetic_energy": "Se 68%, Ge 32%"}, {"frequency_cm-1": 116, "symmetry": "A2", "relative_intensity": null, "raman_active": true, "kinetic_energy": "Se 82%, Ge 18%"}, {"frequency_cm-1": 117, "symmetry": "B2 (∥ b)", "relative_intensity": 0, "raman_active": true, "kinetic_energy": "Se 85%"}, {"frequency_cm-1": 122, "symmetry": "B1 (∥ a)", "relative_intensity": 0, "raman_active": true, "kinetic_energy": "Se 74%, Ge 26%"}, {"frequency_cm-1": 122, "symmetry": "A1 (∥ c)", "relative_intensity": 0, "raman_active": true, "kinetic_energy": "Se 74%, Ge 26%"}, {"frequency_cm-1": 123, "symmetry": "B2 (∥ b)", "relative_intensity": 1, "raman_active": true, "kinetic_energy": "Se 77%, Ge 23%"}, {"frequency_cm-1": 124, "symmetry": "A1 (∥ c)", "relative_intensity": 0, "raman_active": true, "kinetic_energy": "Se 71%, Ge 29%"}, {"frequency_cm-1": 124, "symmetry": "A2", "relative_intensity": null, "raman_active": true, "kinetic_energy": "Se 72%, Ge 28%"}, {"frequency_cm-1": 125, "symmetry": "A2", "relative_intensity": null, "raman_active": true, "kinetic_energy": "Se 76%, Ge 24%"}, {"frequency_cm-1": 125, "symmetry": "B1 (∥ a)", "relative_intensity": 0, "raman_active": true, "kinetic_energy": "Se 75%, Ge 25%"}, {"frequency_cm-1": 125, "symmetry": "B2 (∥ b)", "relative_intensity": 0, "raman_active": true, "kinetic_energy": "Se 65%, Ge 35%"}, {"frequency_cm-1": 136, "symmetry": "A1 (∥ c)", "relative_intensity": 0, "raman_active": true, "kinetic_energy": "Se 66%, Ge 34%"}, {"frequency_cm-1": 139, "symmetry": "B1 (∥ a)", "relative_intensity": 0, "raman_active": true, "kinetic_energy": "Se 68%, Ge 32%"}, {"frequency_cm-1": 151, "symmetry": "A1 (∥ c)", "relative_intensity": 0, "raman_active": true, "kinetic_energy": "Se 69%, Ge 31%"}, {"frequency_cm-1": 153, "symmetry": "B1 (∥ a)", "relative_intensity": 0, "raman_active": true, "kinetic_energy": "Se 71%, Ge 29%"}, {"frequency_cm-1": 155, "symmetry": "B2 (∥ b)", "relative_intensity": 0, "raman_active": true, "kinetic_energy": "Se 71%, Ge 29%"}, {"frequency_cm-1": 159, "symmetry": "A2", "relative_intensity": null, "raman_active": true, "kinetic_energy": "Se 72%, Ge 28%"}, {"frequency_cm-1": 197, "symmetry": "B2 (∥ b)", "relative_intensity": 0, "raman_active": true, "kinetic_energy": "Se 99%"}, {"frequency_cm-1": 197, "symmetry": "A1 (∥ c)", "relative_intensity": 0, "raman_active": true, "kinetic_energy": "Se 99%"}, {"frequency_cm-1": 197, "symmetry": "A2", "relative_intensity": null, "raman_active": true, "kinetic_energy": "Se 99%"}, {"frequency_cm-1": 198, "symmetry": "B1 (∥ a)", "relative_intensity": 0, "raman_active": true, "kinetic_energy": "Se 99%"}, {"frequency_cm-1": 199, "symmetry": "A2", "relative_intensity": null, "raman_active": true, "kinetic_energy": "Se 99%"}, {"frequency_cm-1": 200, "symmetry": "A1 (∥ c)", "relative_intensity": 0, "raman_active": true, "kinetic_energy": "Se 100%"}, {"frequency_cm-1": 200, "symmetry": "B2 (∥ b)", "relative_intensity": 0, "raman_active": true, "kinetic_energy": "Se 99%"}, {"frequency_cm-1": 200, "symmetry": "B1 (∥ a)", "relative_intensity": 0, "raman_active": true, "kinetic_energy": "Se 99%"}, {"frequency_cm-1": 207, "symmetry": "B1 (∥ a)", "relative_intensity": 0, "raman_active": true, "kinetic_energy": "Se 99%"}, {"frequency_cm-1": 207, "symmetry": "A2", "relative_intensity": null, "raman_active": true, "kinetic_energy": "Se 99%"}, {"frequency_cm-1": 208, "symmetry": "A1 (∥ c)", "relative_intensity": 0, "raman_active": true, "kinetic_energy": "Se 99%"}, {"frequency_cm-1": 209, "symmetry": "B2 (∥ b)", "relative_intensity": 0, "raman_active": true, "kinetic_energy": "Se 98%"}, {"frequency_cm-1": 212, "symmetry": "A1 (∥ c)", "relative_intensity": 0, "raman_active": true, "kinetic_energy": "Se 99%"}, {"frequency_cm-1": 213, "symmetry": "B2 (∥ b)", "relative_intensity": 1, "raman_active": true, "kinetic_energy": "Se 99%"}, {"frequency_cm-1": 214, "symmetry": "B1 (∥ a)", "relative_intensity": 0, "raman_active": true, "kinetic_energy": "Se 99%", "motion": "stretches Ge–Se"}, {"frequency_cm-1": 214, "symmetry": "A2", "relative_intensity": null, "raman_active": true, "kinetic_energy": "Se 99%", "motion": "stretches Ge–Se"}, {"frequency_cm-1": 243, "symmetry": "A2", "relative_intensity": null, "raman_active": true, "kinetic_energy": "Se 84%, Ge 16%", "motion": "stretches Se–Se"}, {"frequency_cm-1": 243, "symmetry": "B1 (∥ a)", "relative_intensity": 0, "raman_active": true, "kinetic_energy": "Se 80%, Ge 20%", "motion": "stretches Se–Se and Ge–Se"}, {"frequency_cm-1": 243, "symmetry": "A1 (∥ c)", "relative_intensity": 0, "raman_active": true, "kinetic_energy": "Se 80%, Ge 20%", "motion": "stretches Se–Se and Ge–Se"}, {"frequency_cm-1": 243, "symmetry": "B2 (∥ b)", "relative_intensity": 7, "raman_active": true, "kinetic_energy": "Se 85%", "motion": "stretches Se–Se"}, {"frequency_cm-1": 246, "symmetry": "A1 (∥ c)", "relative_intensity": 0, "raman_active": true, "kinetic_energy": "Se 58%, Ge 42%", "motion": "stretches Ge–Se"}, {"frequency_cm-1": 247, "symmetry": "B1 (∥ a)", "relative_intensity": 5, "raman_active": true, "kinetic_energy": "Se 60%, Ge 40%", "motion": "stretches Ge–Se"}, {"frequency_cm-1": 247, "symmetry": "B2 (∥ b)", "relative_intensity": 100, "raman_active": true, "kinetic_energy": "Se 53%, Ge 47%", "motion": "stretches Ge–Se"}, {"frequency_cm-1": 247, "symmetry": "A2", "relative_intensity": null, "raman_active": true, "kinetic_energy": "Se 56%, Ge 44%", "motion": "stretches Ge–Se"}, {"frequency_cm-1": 250, "symmetry": "B1 (∥ a)", "relative_intensity": 97, "raman_active": true, "kinetic_energy": "Ge 53%, Se 47%", "motion": "stretches Ge–Se"}, {"frequency_cm-1": 251, "symmetry": "A1 (∥ c)", "relative_intensity": 0, "raman_active": true, "kinetic_energy": "Ge 52%, Se 48%", "motion": "stretches Ge–Se"}, {"frequency_cm-1": 257, "symmetry": "A2", "relative_intensity": null, "raman_active": true, "kinetic_energy": "Ge 53%, Se 47%", "motion": "stretches Ge–Se"}, {"frequency_cm-1": 258, "symmetry": "B1 (∥ a)", "relative_intensity": 3, "raman_active": true, "kinetic_energy": "Ge 50%, Se 50%", "motion": "stretches Ge–Se"}, {"frequency_cm-1": 258, "symmetry": "A1 (∥ c)", "relative_intensity": 0, "raman_active": true, "kinetic_energy": "Ge 51%, Se 49%", "motion": "stretches Ge–Se"}, {"frequency_cm-1": 258, "symmetry": "B2 (∥ b)", "relative_intensity": 19, "raman_active": true, "kinetic_energy": "Ge 53%, Se 47%", "motion": "stretches Ge–Se"}, {"frequency_cm-1": 261, "symmetry": "A2", "relative_intensity": null, "raman_active": true, "kinetic_energy": "Ge 55%, Se 45%", "motion": "stretches Ge–Se"}, {"frequency_cm-1": 261, "symmetry": "B2 (∥ b)", "relative_intensity": 3, "raman_active": true, "kinetic_energy": "Ge 54%, Se 46%", "motion": "stretches Ge–Se"}, {"frequency_cm-1": 263, "symmetry": "A2", "relative_intensity": null, "raman_active": true, "kinetic_energy": "Ge 53%, Se 47%", "motion": "stretches Ge–Se"}, {"frequency_cm-1": 263, "symmetry": "B1 (∥ a)", "relative_intensity": 0, "raman_active": true, "kinetic_energy": "Ge 56%, Se 44%", "motion": "stretches Ge–Se"}, {"frequency_cm-1": 263, "symmetry": "A1 (∥ c)", "relative_intensity": 0, "raman_active": true, "kinetic_energy": "Ge 55%, Se 45%", "motion": "stretches Ge–Se"}, {"frequency_cm-1": 264, "symmetry": "B2 (∥ b)", "relative_intensity": 0, "raman_active": true, "kinetic_energy": "Ge 54%, Se 46%", "motion": "stretches Ge–Se"}, {"frequency_cm-1": 270, "symmetry": "B1 (∥ a)", "relative_intensity": 28, "raman_active": true, "kinetic_energy": "Ge 55%, Se 45%", "motion": "stretches Ge–Se"}, {"frequency_cm-1": 271, "symmetry": "A1 (∥ c)", "relative_intensity": 0, "raman_active": true, "kinetic_energy": "Ge 55%, Se 45%", "motion": "stretches Ge–Se"}, {"frequency_cm-1": 272, "symmetry": "B2 (∥ b)", "relative_intensity": 4, "raman_active": true, "kinetic_energy": "Ge 59%, Se 41%", "motion": "stretches Ge–Se"}, {"frequency_cm-1": 273, "symmetry": "A2", "relative_intensity": null, "raman_active": true, "kinetic_energy": "Ge 59%, Se 41%", "motion": "stretches Ge–Se"}, {"frequency_cm-1": 274, "symmetry": "A1 (∥ c)", "relative_intensity": 0, "raman_active": true, "kinetic_energy": "Ge 65%, Se 35%", "motion": "stretches Ge–Se"}, {"frequency_cm-1": 274, "symmetry": "B1 (∥ a)", "relative_intensity": 6, "raman_active": true, "kinetic_energy": "Ge 66%, Se 34%", "motion": "stretches Ge–Se"}, {"frequency_cm-1": 277, "symmetry": "A2", "relative_intensity": null, "raman_active": true, "kinetic_energy": "Ge 59%, Se 41%", "motion": "stretches Ge–Se"}, {"frequency_cm-1": 281, "symmetry": "B2 (∥ b)", "relative_intensity": 5, "raman_active": true, "kinetic_energy": "Ge 58%, Se 42%", "motion": "stretches Ge–Se"}, {"frequency_cm-1": 284, "symmetry": "A1 (∥ c)", "relative_intensity": 2, "raman_active": true, "kinetic_energy": "Ge 60%, Se 40%", "motion": "stretches Ge–Se"}, {"frequency_cm-1": 284, "symmetry": "B2 (∥ b)", "relative_intensity": 0, "raman_active": true, "kinetic_energy": "Ge 61%, Se 39%", "motion": "stretches Ge–Se"}, {"frequency_cm-1": 285, "symmetry": "B1 (∥ a)", "relative_intensity": 0, "raman_active": true, "kinetic_energy": "Ge 62%, Se 38%", "motion": "stretches Ge–Se"}, {"frequency_cm-1": 286, "symmetry": "A2", "relative_intensity": null, "raman_active": true, "kinetic_energy": "Ge 64%, Se 36%", "motion": "stretches Ge–Se"}, {"frequency_cm-1": 288, "symmetry": "B2 (∥ b)", "relative_intensity": 0, "raman_active": true, "kinetic_energy": "Ge 60%, Se 40%", "motion": "stretches Ge–Se"}, {"frequency_cm-1": 289, "symmetry": "A2", "relative_intensity": null, "raman_active": true, "kinetic_energy": "Ge 57%, Se 43%", "motion": "stretches Ge–Se"}, {"frequency_cm-1": 295, "symmetry": "A1 (∥ c)", "relative_intensity": 0, "raman_active": true, "kinetic_energy": "Ge 59%, Se 41%", "motion": "stretches Ge–Se"}, {"frequency_cm-1": 296, "symmetry": "B1 (∥ a)", "relative_intensity": 2, "raman_active": true, "kinetic_energy": "Ge 60%, Se 40%", "motion": "stretches Ge–Se"}, {"frequency_cm-1": 298, "symmetry": "A1 (∥ c)", "relative_intensity": 2, "raman_active": true, "kinetic_energy": "Ge 61%, Se 39%", "motion": "stretches Ge–Se"}, {"frequency_cm-1": 298, "symmetry": "B1 (∥ a)", "relative_intensity": 0, "raman_active": true, "kinetic_energy": "Ge 60%, Se 40%", "motion": "stretches Ge–Se"}, {"frequency_cm-1": 300, "symmetry": "A2", "relative_intensity": null, "raman_active": true, "kinetic_energy": "Ge 63%, Se 37%", "motion": "stretches Ge–Se"}, {"frequency_cm-1": 301, "symmetry": "B2 (∥ b)", "relative_intensity": 2, "raman_active": true, "kinetic_energy": "Ge 63%, Se 37%", "motion": "stretches Ge–Se"}, {"frequency_cm-1": 301, "symmetry": "B1 (∥ a)", "relative_intensity": 16, "raman_active": true, "kinetic_energy": "Ge 62%, Se 38%", "motion": "stretches Ge–Se"}, {"frequency_cm-1": 301, "symmetry": "A1 (∥ c)", "relative_intensity": 0, "raman_active": true, "kinetic_energy": "Ge 61%, Se 39%", "motion": "stretches Ge–Se"}, {"frequency_cm-1": 302, "symmetry": "B2 (∥ b)", "relative_intensity": 0, "raman_active": true, "kinetic_energy": "Ge 61%, Se 39%", "motion": "stretches Ge–Se"}, {"frequency_cm-1": 303, "symmetry": "B1 (∥ a)", "relative_intensity": 4, "raman_active": true, "kinetic_energy": "Ge 62%, Se 38%", "motion": "stretches Ge–Se"}, {"frequency_cm-1": 303, "symmetry": "A1 (∥ c)", "relative_intensity": 0, "raman_active": true, "kinetic_energy": "Ge 63%, Se 37%", "motion": "stretches Ge–Se"}, {"frequency_cm-1": 304, "symmetry": "A2", "relative_intensity": null, "raman_active": true, "kinetic_energy": "Ge 61%, Se 39%", "motion": "stretches Ge–Se"}, {"frequency_cm-1": 312, "symmetry": "B2 (∥ b)", "relative_intensity": 0, "raman_active": true, "kinetic_energy": "Ge 61%, Se 39%", "motion": "stretches Ge–Se"}, {"frequency_cm-1": 312, "symmetry": "A2", "relative_intensity": null, "raman_active": true, "kinetic_energy": "Ge 63%, Se 37%", "motion": "stretches Ge–Se"}, {"frequency_cm-1": 318, "symmetry": "B2 (∥ b)", "relative_intensity": 0, "raman_active": true, "kinetic_energy": "Ge 66%, Se 34%", "motion": "stretches Ge–Se"}, {"frequency_cm-1": 320, "symmetry": "A2", "relative_intensity": null, "raman_active": true, "kinetic_energy": "Ge 66%, Se 34%", "motion": "stretches Ge–Se"}, {"frequency_cm-1": 323, "symmetry": "A1 (∥ c)", "relative_intensity": 28, "raman_active": true, "kinetic_energy": "Ge 66%, Se 34%", "motion": "stretches Ge–Se"}, {"frequency_cm-1": 327, "symmetry": "B1 (∥ a)", "relative_intensity": 0, "raman_active": true, "kinetic_energy": "Ge 66%, Se 34%", "motion": "stretches Ge–Se"}]}, "ground_state": {"method": "r²SCAN+rVV10", "program": "dft", "energy_above_hull_meV_per_atom": 6, "magnetic_order": "none"}, "notes_on_the_results": {"notes": ["The second strongest line, at 250 cm⁻¹, is 97% as strong as the strongest, so a small error could make them change places.", "The Born charges, as means over directions and each element's atoms, are 2.43 for Ge and −1.08 for Se. A line's dipole needn't follow from the mean Born charges, since their principal values run from 1.22 to 3.64 for Ge and from −2.50 to 0.63 for Se.", "The lowest vibration at Γ, at 16 cm⁻¹, is too near zero to tell whether the crystal would distort."]}, "run_times": {"this_property": ["r²SCAN+rVV10 finite-difference Γ-point phonons with their ground state (52 atoms, 12 k-points): 91 min on 16 vCPUs (Intel Xeon).", "r²SCAN DFPT permittivity and Born charges with their ground state (52 atoms, 12 k-points, further k-points of its own for the field's response): 10 s on one H100 GPU.", "Together these used 24 vCPU-hours and 10 s of an H100."]}}